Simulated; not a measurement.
{"step": "Ru(Me-amd)2(CO)2* → Ru(Me-amd)(CO)2* + Me-amd*", "covered_by": "Me-amd*, 3 in the cell, or 1.8 a nm²", "abbreviations": {"Me-amd": "N,N'-dimethylacetamidinate, C4H9N2"}, "face": "Ru(10-15)", "about": "Part of a network of reactions for the thermal atomic layer deposition of Ru on itself. The slab was cut from the crystal at rev-vdW-DF2's lattice (a = 2.711, c = 4.276 Å), and is 7.2 Å thick, with its lowest 50% of atoms held. It has narrow (0001) terraces, between steps of both close-packed sorts. In rev-vdW-DF2's tests of this slab with Cl, CO and an adatom, a finer k-mesh than the energies' moved an energy of adsorption by up to 0.01 eV (0.6%), a wider cell (where the site was the same) by 0.01 eV (0.6%), and more held layers by 0.13 eV (7.0%), where the percentages are of those energies' mean size.", "method": "Plane-wave PAW DFT in our DFT code. rev-vdW-DF2 made the structures and vibrations, from starts that learned potentials proposed, and r²SCAN+rVV10, optB88-vdW and RPBE are single points on those structures. optB88-vdW is close kin to rev-vdW-DF2, so their agreement shows little. RPBE has no dispersion, so it binds large fragments too weakly, to the slab and to each other. A star marks what is adsorbed. Energies are electronic, with no zero-point energy unless they say so. PET-MAD ran with D3 dispersion. The slab is Ru100, with its lowest 50 atoms held, in a cell of 1.69 nm² by 25 Å, with a dipole correction. Its k-mesh is 2×2 shifted for structures and 2×2 shifted for energies, which are extrapolated from a Gaussian smearing of 0.2 eV. Each energy had a search for lower electronic states. rev-vdW-DF2's also tested for a magnet, and the other methods have spin only where it found one. In a bond or a structure the slab's atoms are marked (s) and the layer's (l), and z is from the slab's highest atom under the layer alone. Atoms count as bonded within 1.22 times the sum of their covalent radii plus 0.1 Å, and hollows of different stacking aren't told apart. Wavenumbers are with the slab held still, so by the reduced mass the stretch of a bond to one of its atoms is too low, by up to about half where that atom is much the lighter. The layer is held still too, so the stretch of a heavy atom's bond to one of its light atoms can be several times too low. The layer's copies are spectators, and whatever the equation names is added to them. Every structure has that same count, which stay whole on the slab but are arranged anew, and its energy is taken against the layer alone, as its own search arranged it, which needn't be the lowest way. What is added can squeeze the spectators into the rest of a small cell, which can cost more than on a wide face at this coverage. Only a metal atom that is added, bare or in a complex, may bond to spectators, and not if one of its ligands is their like. Any other bond to one counts as another species, and so as another step. Whether such a layer would form, or last at a process's temperature, isn't tested here. Each reactant and product is at its lowest found, in a cell of its own with the whole layer. But Ru(Me-amd)2(CO)2* was sought by landing the free molecule, so a lower form may lie behind a barrier. A path may pass through such a form, and the values still count from the given one.", "the_layer_alone_in_rev-vdW-DF2": {"copies_by_their_bonds": {"N to 1 Ru (×2)": 3}}, "search": "The learned potential PET-MAD began 32 scans, tried tops in 64 further arrangements of the spectators, and refined the lowest. Another search began from a low pose of Ru(Me-amd)2(CO)2* that DFT had relaxed. DFT tried only the lowest few paths, and a lower one may exist. Moves between sites, of the spectators too, are taken to be faster than the step.", "known_errors": ["Against 15 barriers of small molecules on Ru, Rh, Ir and NiAl, derived from measurements (three are those of functionals that match molecular beams, one of them RPBE), the mean absolute error was 0.41 eV (46% of the mean size) in rev-vdW-DF2, 0.50 (55%) in r²SCAN+rVV10, 0.35 (39%) in optB88-vdW and 0.16 (18%) in RPBE. On average rev-vdW-DF2 put the 7 from the gas 0.56 eV (77%) too low, the 5 splittings on the surface 0.29 eV (31%) too low and the 3 recombinations 0.28 eV (22%) too high. In rev-vdW-DF2, 29 differences between them of over 0.2 eV (0.87 on average) were 58% off, and 86% had the right sign. So rev-vdW-DF2 missed our pass mark (0.2 eV and 25%, with differences under 50% off and 85% right in sign). RPBE met it. Trends between faces are barely tested. No measured case had a halogen, a precursor or a large ligand, or was on Mo or a silicide.", "In all 26 whole reactions that were checked against tabulated enthalpies (of metal halides, carbonyls and RuO₄), all four methods put the way from the gaseous precursor to the film too far uphill, by a mean 1.6 to 1.9 eV a molecule (47% to 57% of the mean size). Their spread doesn't show this error, and how it's shared among the steps is unknown.", "That check is of clean faces. Among spectators only two values were checked, water's binding among O on Ru and CO's barrier to burning among O on Rh (with 0.44 of a layer, against the measured 0.5), and the mean absolute error was 0.18 eV (20% of the mean size) in rev-vdW-DF2, 0.33 (37%) in r²SCAN+rVV10, 0.18 (21%) in optB88-vdW and 0.27 (30%) in RPBE. These are too few for a pass.", "A lower arrangement may exist. A fragment that is no step's reactant has seldom had such a start.", "Of 161 random states and tops on covered faces, a search twice as long from another seed found one lower by over 0.1 eV for 29 (18%), by 1.12 eV at most, and only a higher one for 25. It found one for 1 of the 2 that had none.", "In 14 random cases with no spin in the narrower cells, VASP's r²SCAN+rVV10 gave the saddles' heights over their two ends within 0.008 eV of this program's on average (1.0% of their mean size), and 0.04 eV at worst."], "outcome": "The top is a saddle that was converged on DFT's forces, with a negative curvature along its mode. DFT relaxations from its two sides gave the structures before and after it. Those could stop at 0.05 eV/Å, so either may be a shelf and no true minimum.", "top_above_the_reactants_eV": {"covered": {"rev-vdW-DF2": 0.37, "r²SCAN+rVV10": 0.51, "optB88-vdW": 0.38, "RPBE": -0.07, "range": "0.58 eV, 174% of their mean size (0.14 eV without RPBE)"}, "clean": {"rev-vdW-DF2": 0.14, "r²SCAN+rVV10": 0.12, "optB88-vdW": 0.08, "RPBE": 0.04}}, "top_above_the_free_molecule_eV": {"covered": {"rev-vdW-DF2": -3.65, "r²SCAN+rVV10": -4.3, "optB88-vdW": -3.71, "RPBE": 0.92, "range": "5.22 eV, 166% of their mean size (0.65 eV without RPBE)", "signs": "differ, but only by RPBE's"}, "clean": {"rev-vdW-DF2": -5.53, "r²SCAN+rVV10": -6.32, "optB88-vdW": -5.47, "RPBE": -1.84}}, "rise_of_the_top_from_the_clean_face_eV": {"rev-vdW-DF2": 1.88, "r²SCAN+rVV10": 2.02, "optB88-vdW": 1.76, "RPBE": 2.76, "range": "1.00 eV, 48% of their mean size (0.26 eV without RPBE)", "signs": "agree"}, "entrance": "PET-MAD pressed the molecule through the layer onto the slab and lifted it off in several ways, and DFT relaxed only the highest point of the lowest one or two, with the height of its centre held and springs that keep its bonds from stretching far, which can raise it. A point whose layer then moved by over 0.8 Å is passed over, so the easiest way in may be lower. It lay 5.3 Å from the slab, and at -0.21 eV against the free molecule in rev-vdW-DF2. So no clear barrier over the gas was seen, but the potential may hide one further in. The layer moved by up to 0.7 Å in that relaxation, so a point further in may lie higher.", "rates": {"about": "By transition-state theory, at kT/h over the highest in free energy of the top and the two sides, with no tunnelling, diffusion or count of equivalent paths. Where two fragments meet, a constant is per site, and is to be multiplied by both coverages. The adsorbate's atoms vibrate harmonically on a rigid slab, with imaginary modes and those under 50 cm⁻¹ raised to that, which understates the entropy of what is loosely bound. They leave out the layer's own vibrations and the entropy of its arrangements. The products apart have no energy here, so no rise to them is counted.", "°C": [200, 300, 400], "forward": {"rev-vdW-DF2_zero_point_change_to_the_top_eV": -0.05, "rev-vdW-DF2_prefactor_over_the_top_at_300_°C_per_s": "5.4e+13", "log10_rate_constant_per_s": {"rev-vdW-DF2": [10.2, 10.9, 11.4], "r²SCAN+rVV10": [8.7, 9.7, 10.4], "optB88-vdW": [10.1, 10.8, 11.3], "RPBE": [13.0, 13.1, 13.1], "range": [4.3, 3.4, 2.7], "range_without_RPBE": [1.5, 1.2, 1.0]}}, "from_the_gas": {"about": "Of an ideal gas that is trapped at every collision, and then either leaves or takes this step, on 15 sites a nm². It assumes a free way to where the path begins, which may be a ready hole in the layer, so the real chance may be orders of magnitude lower.", "collisions_per_site_and_s_at_10_Pa": [4500.0, 4100.0, 3700.0], "log10_chance_per_collision_if_the_way_in_is_free": {"rev-vdW-DF2": [0.0, 0.0, 0.0], "r²SCAN+rVV10": [0.0, 0.0, 0.0], "optB88-vdW": [0.0, 0.0, 0.0], "RPBE": [-23.6, -21.6, -20.2], "range": [23.6, 21.6, 20.2], "range_without_RPBE": [0.0, 0.0, 0.0]}}}, "in_rev-vdW-DF2": {"apart": {"Ru(Me-amd)2(CO)2*": "Ru to 2 Ru; N to 1 Ru (×4); C to 1 Ru (×2); O to 1 Ru"}, "along_the_path": {"before": {"eV_against_the_top_on_the_structures_mesh": -0.05, "parting_Ru1–N21_Å": 2.32, "bonded": "Ru to 3 Ru; N to 1 Ru (×3); N to 2 Ru; C to 3 Ru; O to 1 Ru"}, "top": {"eV_against_the_top_on_the_structures_mesh": 0.0, "parting_Ru1–N21_Å": 2.7, "bonded": "Ru to 3 Ru; N to 1 Ru (×3); N to 2 Ru; C to 3 Ru; O to 1 Ru"}, "after": {"eV_against_the_top_on_the_structures_mesh": -0.13, "parting_Ru1–N21_Å": 3.31, "bonded": "Ru to 3 Ru; N to 1 Ru (×3); N to 2 Ru; C to 3 Ru; O to 1 Ru"}}, "at_the_top": {"bonds_to_the_slab_Å": {"Ru1–Ru(s)": [2.6, 2.74, 2.75], "N6–Ru(s)": [2.31], "N12–Ru(s)": [2.1, 2.12], "N21–Ru(s)": [2.08], "N27–Ru(s)": [2.09], "C32–Ru(s)": [2.09, 2.28, 2.41], "O33–Ru(s)": [2.19]}, "own_bonds_Å": {"Ru1–N6": 2.12, "C2–N6": 1.46, "Ru1–C7": 2.19, "N6–C7": 1.4, "C7–C8": 1.51, "C7–N12": 1.43, "N12–C13": 1.47, "C17–N21": 1.46, "N21–C22": 1.36, "C22–C23": 1.51, "C22–N27": 1.33, "N27–C28": 1.46, "Ru1–C32": 2.0, "C32–O33": 1.24, "Ru1–C34": 1.89, "C34–O35": 1.17}, "bader_charge_e": -1.41, "bader_charges_e": {"Ru1": 0.6, "C2": 0.32, "N6": -0.98, "C7": 0.59, "C8": 0.04, "N12": -0.99, "C13": 0.29, "C17": 0.33, "N21": -1.07, "C22": 1.0, "C23": 0.01, "N27": -1.08, "C28": 0.33, "C32": 0.44, "O33": -1.1, "C34": 0.81, "O35": -1.16}, "work_function_eV": {"the_layer_alone": 3.34, "with_it": 3.02}, "wavenumbers_cm-1": "80i 36 50 61 84 95 104 108 127 131 146 162 166 174 195 202 210 217 228 238 242 255 262 269 278 288 319 333 338 363 374 382 388 409 420 439 453 471 503 522 532 542 545 558 633 726 806 896 960 996 996 1007 1024 1077 1078 1086 1088 1102 1105 1108 1128 1132 1144 1214 1291 1328 1343 1348 1372 1379 1387 1392 1406 1411 1418 1418 1422 1426 1430 1431 1437 1440 1451 1453 1458 1474 1863 2881 2900 2916 2923 2933 2956 2957 2961 2989 2994 3000 3005 3008 3009 3013 3022 3046 3054", "to_the_nearest_spectators_Å": ["H15–H(l) 2.00", "H14–H(l) 2.27", "O33–H(l) 2.31"], "structure_Å": "Ru1 0.00 0.00 1.80; C2 2.88 -0.86 2.16; H3 3.62 -1.68 2.16; H4 2.74 -0.48 3.19; H5 3.27 -0.04 1.54; N6 1.63 -1.32 1.55; C7 0.69 -2.01 2.33; C8 0.87 -2.37 3.78; H9 1.66 -1.77 4.25; H10 1.11 -3.43 3.91; H11 -0.05 -2.17 4.35; N12 -0.19 -2.81 1.54; C13 -1.35 -3.35 2.28; H14 -2.07 -3.74 1.56; H15 -1.05 -4.16 2.96; H16 -1.82 -2.56 2.88; C17 -3.43 -0.50 2.41; H18 -3.36 -1.32 1.68; H19 -4.48 -0.19 2.46; H20 -3.12 -0.88 3.40; N21 -2.63 0.62 1.94; C22 -2.71 1.77 2.65; C23 -2.81 1.72 4.16; H24 -3.84 1.97 4.49; H25 -2.13 2.44 4.62; H26 -2.55 0.73 4.54; N27 -2.70 2.94 2.01; C28 -2.39 4.13 2.78; H29 -2.28 4.97 2.08; H30 -3.18 4.37 3.50; H31 -1.44 4.02 3.33; C32 0.06 1.78 0.89; O33 0.09 2.97 1.20; C34 0.47 0.89 3.40; O35 0.70 1.53 4.35; Ru(s) 0.63 0.66 -0.79; Ru(s) -1.93 0.74 -0.02; Ru(s) -0.73 -1.62 -0.10; Ru(s) 1.83 -1.73 -0.71; Ru(s) 0.66 -4.07 0.06; Ru(s) -3.20 3.16 -0.01; Ru(s) -0.69 3.06 -0.85; H(l) 0.41 -5.46 3.43; H(l) -2.89 -5.85 1.73; H(l) 1.97 4.21 1.73"}}, "notes": ["Ru(Me-amd)2(CO)2* is bound differently on the clean face (Ru to 2 Ru; N to 1 Ru (×3); C to 1 Ru (×3); N to 2 Ru; O to 1 Ru), so the two faces' values are of unlike states.", "Where a top lies below the reactants or the products, the barrier is only the rise to the higher of those.", "In RPBE the reactant lies above the free molecule at this structure, so barriers and rates from that state mean little there."], "doubts": ["Some of these results are doubtful; see the notes after them."], "notes_on_the_results": {"doubts": ["In rev-vdW-DF2 1 of 4 starts of Ru(Me-amd)2(CO)2* on the clean face didn't stay as they were. The lowest of those became Ru(Me-amd)(CO)2* + Me-amd*, 0.19 eV below the given state, which may be short-lived."]}, "run_times": ["a search for a fragment's layers with the learned potential PET-MAD (220 atoms): 7,335 s on 16 vCPUs (AMD EPYC).", "anneals by molecular dynamics, and relaxations with a learned potential, and not DFT (145 atoms): 149 s on one shared H100.", "relaxations with a learned potential, and not DFT (145 atoms): 2 s on one shared H100.", "rev-vdW-DF2 relaxation of a slab in our DFT code, 4 runs (145 atoms): 814 to 1,295 s each on 16 vCPUs (AMD EPYC).", "rev-vdW-DF2 single point on a slab in our DFT code, with a search for lower electronic states, 3 runs (145 to 180 atoms): 75 to 1,534 s each on 16 vCPUs (AMD EPYC, Intel Xeon).", "a search for a fragment's poses with the learned potential PET-MAD (135 atoms): 2,408 s on 16 vCPUs (AMD EPYC).", "a search for a step's saddles with the learned potential PET-MAD, 3 runs (135 to 180 atoms): 2,359 to 3,698 s each on 16 vCPUs (AMD EPYC).", "a search for a fragment's poses among spectators with the learned potential PET-MAD (180 atoms): 3,581 s on 16 vCPUs (AMD EPYC).", "rev-vdW-DF2 search for a saddle and its ends in our DFT code, with the learned potential PET-MAD choosing the steps, 2 runs (180 atoms): 1,500 to 1,829 s each on 16 vCPUs (AMD EPYC).", "r²SCAN+rVV10 single point on a slab in our DFT code, with a search for lower electronic states, 2 runs (145 to 180 atoms): 287 to 536 s each on 16 vCPUs (AMD EPYC, Intel Xeon).", "optB88-vdW single point on a slab in our DFT code, with a search for lower electronic states, 2 runs (145 to 180 atoms): 97 to 141 s each on 16 vCPUs (AMD EPYC).", "RPBE single point on a slab in our DFT code, with a search for lower electronic states, 2 runs (145 to 180 atoms): 59 to 195 s each on 16 vCPUs (AMD EPYC, Intel Xeon).", "rev-vdW-DF2 force constants of an adsorbate by finite differences in our DFT code, 6 runs (180 atoms): 1,442 to 3,042 s each on 16 vCPUs (AMD EPYC, Intel Xeon)."]}